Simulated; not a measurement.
{"formula": "Cs3GdF6", "space_group": "I4/m", "property": "band gap", "method": {"name": "HSE06, without phonons or spin–orbit coupling", "program": "dft", "known_error": "In our tests on 19 halides to which it gave over 6 eV, HSE06 was 2 eV narrower than the measured gap on average."}, "notes": ["The least direct gap is taken within one spin.", "HSE06 with spin–orbit coupling isn't set up here for magnets.", "Coordinates of k are in the reciprocal axes of the conventional cell.", "The remaining notes are on the crystal's structure and ground state.", "r²SCAN can choose the wrong magnetic order, or give one to a crystal that really has none."], "caution": "The crystal's structure or ground state is in some doubt; see the notes after the results.", "values": {"band_gap_eV": 7.74, "gap_type": "indirect", "valence_top_at": "zone-boundary point k = (0, 0, 1)", "conduction_bottom_at": "Γ", "least_direct_gap_eV": 7.79, "least_direct_gap_at": "Γ", "band_gap_with_spin_orbit_eV": null}, "structure": {"cell": {"a": 6.878, "c": 10.176}, "sites": [["Cs", "2a", 0, 0, 0], ["Cs", "4d", 0, 0.5, 0.25], ["Gd", "2b", 0, 0, 0.5], ["F", "4e", 0, 0, 0.2815], ["F", "8h", 0.2051, 0.3696, 0]], "relaxed_in": "r²SCAN", "starting_structure": "a calculated one from the Alexandria database"}, "ground_state": {"method": "r²SCAN", "program": "dft", "energy_above_hull_meV_per_atom": 9, "band_gap_eV": 6.06, "magnetic_order": "ferromagnetic", "kind_of_order_is_decided_in_this_method": false}, "notes_on_the_results": {"notes": ["Both edges belong to the majority spin.", "The remaining notes are on the crystal's structure and ground state.", "Another structure of this formula, one built by analogy in space group P2_1/c, lies 7 meV per atom below the crystal.", "The magnetic order is undecided, since the lowest states are too close to rank with confidence.", "The gap depends on the order: in r²SCAN and on the same k-points, another state, with opposed spins and no net moment, has a gap that is 0.06 eV wider."]}, "run_times": {"this_property": ["HSE06 single point with band energies, 2 runs (10 atoms, 3×3×3 k-mesh, spin-polarised): 10 s (bands at 1 k-point) and 22 s (bands at 4 k-points) on 16 vCPUs."]}}